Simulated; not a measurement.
{"step": "SiH(CH3)3* → SiH(CH3)2* + CH3*", "face": "Cu(111)", "about": "Part of a network of reactions for the thermal atomic layer deposition of Cu on itself. The slab was cut from the crystal at rev-vdW-DF2's lattice (a = 3.608 Å), and is 6.2 Å thick, with its lowest 50% of atoms held. In rev-vdW-DF2's tests of this slab with Cl, CO and an adatom, a finer k-mesh than the energies' moved an energy of adsorption by up to 0.02 eV (1.4%), a wider cell (where the site was the same) by 0.03 eV (2.2%), and more held layers by 0.04 eV (3.0%), where the percentages are of those energies' mean size.", "method": "Plane-wave PAW DFT in our DFT code. rev-vdW-DF2 made the structures and vibrations, from starts that learned potentials proposed, and r²SCAN+rVV10, optB88-vdW and RPBE are single points on those structures. optB88-vdW is close kin to rev-vdW-DF2, so their agreement shows little, and RPBE has no dispersion, so it binds large fragments too weakly. A star marks what is adsorbed. Each fragment is alone in its cell on a clean face, where a film that grows is crowded and rough. Energies are electronic, with no zero-point energy unless they say so. The slab is Cu64, with its lowest 32 atoms held, in a cell of 0.90 nm² by 25 Å, with a dipole correction. Its k-mesh is 2×2 shifted for structures and 4×4 shifted for energies, which are extrapolated from a Gaussian smearing of 0.2 eV. Each energy had a search for lower electronic states. rev-vdW-DF2's also tested for a magnet, and the other methods have spin only where it found one. Wavenumbers are with the slab held still, so by the reduced mass the stretch of a bond to one of its atoms is too low, by up to about half where that atom is much the lighter. Reactants and products are each at their lowest found, and apart, from runs that aren't among those timed here. For a metal complex that any cycle doses, a whole silane, H2, O2, O3 and N2O, that is only among the forms in which it lands from the gas. Free molecules and solids were relaxed in rev-vdW-DF2 too, in cells and meshes of their own, and each method has one cutoff for them and the slab. Atoms count as bonded within 1.22 times the sum of their covalent radii plus 0.1 Å, and hollows of different stacking aren't told apart.", "search": "The learned potential PET-MAD began 36 scans and 80 guesses with the bonds half made, and refined the lowest. Another learned potential climbed from 32 copies of the lowest tops. DFT tried 3 of the lowest paths, and a lower one may exist. Moves between sites and conformers are taken to be faster than the step. One calculator jumped between all these structures, which is the likely cause of any warning on its trajectory's energy.", "known_errors": ["Against 15 barriers of small molecules on Ru, Rh, Ir and NiAl, derived from measurements (three are those of functionals that match molecular beams, one of them RPBE), the mean absolute error was 0.41 eV (46% of the mean size) in rev-vdW-DF2, 0.50 (55%) in r²SCAN+rVV10, 0.35 (39%) in optB88-vdW and 0.16 (18%) in RPBE. On average rev-vdW-DF2 put the 7 from the gas 0.56 eV (77%) too low, the 5 splittings on the surface 0.29 eV (31%) too low and the 3 recombinations 0.28 eV (22%) too high. In rev-vdW-DF2, 29 differences between them of over 0.2 eV (0.87 on average) were 58% off, and 86% had the right sign. So rev-vdW-DF2 missed our pass mark (0.2 eV and 25%, with differences under 50% off and 85% right in sign). RPBE met it. Trends between faces are barely tested. No measured case had a halogen, a precursor or a large ligand, or was on Mo or a silicide.", "A random 162 steps were searched again on PET-MAD alone, about three times as hard and from another seed. In rev-vdW-DF2 its top was over 0.1 eV lower (about 14% of a typical barrier) in 24, and that much higher in 11. Only 10 of the lower ones were converged saddles that lead to the products, and those were at most 0.5 eV lower.", "As a test of the program alone, VASP made r²SCAN+rVV10 single points on the same structures for 1099 steps of smaller fragments without spin. Its barriers differed from our DFT code's by a mean 0.004 eV (0.6% of their mean size), and by at most 0.03."], "outcome": "On the lowest proposed path DFT couldn't converge this step's saddle, so the barrier is only an estimate, which may be too high or too low. The top is no stationary point: DFT relaxed it with its reacting coordinates held where PET-MAD's path was highest, and with springs on any other bond within the adsorbate that was about to part. ", "reaction_energy_eV": {"rev-vdW-DF2": 0.53, "r²SCAN+rVV10": 0.23, "optB88-vdW": 0.69, "RPBE": 0.96, "range": "0.73 eV, 121% of their mean size (0.46 eV without RPBE)", "signs": "agree"}, "in_rev-vdW-DF2": {"apart": {"SiH(CH3)3*": "H to 1 Cu", "CH3*": "C to 3 Cu", "SiH(CH3)2*": "Si to 2 Cu; H to 1 Cu"}, "at_the_top": {"bonds_to_the_slab_Å": {"C1–Cu(s)": [2.17, 2.22], "Si5–Cu(s)": [2.33, 2.47, 2.8], "H6–Cu(s)": [1.73]}, "own_bonds_Å": {"Si5–H6": 1.62, "Si5–C7": 1.9, "Si5–C11": 1.91}, "bader_charge_e": -0.24, "bader_charges_e": {"C1": -0.36, "Si5": 1.94, "C7": -0.69, "C11": -0.68}, "work_function_eV": {"clean": 5.02, "with_it": 4.26}, "d_band_centre_of_the_bonded_atoms_when_clean_eV": -2.44, "largest_move_of_a_slab_atom_Å": 0.15, "structure_Å": "C1 0.00 0.00 1.89; H2 0.51 0.92 2.25; H3 -1.05 0.13 2.20; H4 0.45 -0.82 2.45; Si5 -0.83 -2.72 2.05; H6 -1.37 -4.24 1.88; C7 -2.22 -2.02 3.15; H8 -2.57 -2.83 3.80; H9 -1.84 -1.20 3.78; H10 -3.08 -1.64 2.58; C11 0.66 -3.07 3.19; H12 1.51 -2.39 3.01; H13 0.36 -2.99 4.25; H14 1.02 -4.09 2.99; Cu(s) -1.26 0.21 0.07; Cu(s) 1.23 0.21 0.12; Cu(s) -1.28 -4.23 0.15; Cu(s) -2.57 -2.00 -0.02; Cu(s) -0.01 -2.00 0.00"}}, "notes": ["SiH(CH3)3* is taken as it lands from the gas, with no full bond from its Si to the slab. A form with one may be much lower, and may be the one in which it lands on another face.", "In RPBE the reactant lies above the free molecule at this structure, so that method's rates here mean little."], "run_times": ["a search for a fragment's poses with the learned potential PET-MAD (78 atoms): 465 s on 16 vCPUs (AMD EPYC).", "a search for a step's saddles with the learned potential PET-MAD (78 atoms): 4,699 s on 16 vCPUs (Intel Xeon).", "rev-vdW-DF2 search for a saddle and its ends in our DFT code, with the learned potential PET-MAD choosing the steps, 2 runs (78 atoms): 456 to 6,008 s each on 16 vCPUs (AMD EPYC, Intel Xeon).", "rev-vdW-DF2 relaxation of a slab in our DFT code (64 atoms): 33 s on 16 vCPUs (AMD EPYC).", "rev-vdW-DF2 single point on a slab in our DFT code, with a search for lower electronic states, 3 runs (64 to 78 atoms): 22 to 346 s each on 16 vCPUs (AMD EPYC).", "r²SCAN+rVV10 single point on a slab in our DFT code, with a search for lower electronic states, 2 runs (64 to 78 atoms): 210 to 344 s each on 16 vCPUs (AMD EPYC, Intel Xeon).", "optB88-vdW single point on a slab in our DFT code, with a search for lower electronic states, 2 runs (64 to 78 atoms): 73 to 96 s each on 16 vCPUs (AMD EPYC, Intel Xeon).", "RPBE single point on a slab in our DFT code, with a search for lower electronic states, 2 runs (64 to 78 atoms): 50 to 71 s each on 16 vCPUs (AMD EPYC).", "searches for saddles and their ends with a learned potential, and not DFT (78 atoms): 21 s on one shared H100.", "rev-vdW-DF2 force constants of an adsorbate by finite differences in our DFT code, 3 runs (78 atoms): 362 to 1,442 s each on 16 vCPUs (AMD EPYC, Intel Xeon)."]}